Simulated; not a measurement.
{"formula": "MgB4", "space_group": "Pnma", "property": "large polarons", "method": {"name": "r²SCAN, by Fröhlich's model and Feynman's solution of it, from the band masses, the Born charges and the vibrations at Γ", "program": "dft", "known_error": "In our tests on six simple semiconductors and halides, the electrons' coupling lay within 20% of the value that follows from measurements in five (listed by Devreese, arXiv:cond-mat/0004497) and was half of it in CuCl (whose measured phonon we took from memory), and holes, edges of d or f bands and compounds of Pb, Bi or Po weren't tested."}, "notes": ["Masses are in electron masses, at the polar phonons' energy from each band edge, and α is the Fröhlich coupling. The model leaves out short-range forces, which can trap a carrier whatever its α.", "Here k is in the reciprocal vectors of the cell that is given."], "caution": "Some of these results are doubtful; see the notes after them.", "values": {"electron_frohlich_coupling": 0.724, "electron_polaron_binding_meV": 26, "electron_polaron_mass_m_e": 0.65, "hole_frohlich_coupling": 0.546, "hole_polaron_binding_meV": 18, "hole_polaron_mass_m_e": 0.29, "mean_longitudinal_polar_phonon_meV": 34}, "structure": {"cell": {"a": 5.483, "b": 4.38, "c": 7.398}, "sites": [["Mg", "4c", 0.043, 0.25, 0.1386], ["B", "4c", 0.0521, 0.25, 0.6478], ["B", "4c", 0.2214, 0.25, 0.8477], ["B", "8d", 0.1328, 0.0581, 0.4372]], "relaxed_in": "r²SCAN", "starting_structure": "a measured one from the Crystallography Open Database"}, "ground_state": {"method": "r²SCAN", "program": "dft", "energy_above_hull_meV_per_atom": 0, "magnetic_order": "none"}, "notes_on_the_results": {"notes": ["ε∞ is 10.54 and ε₀ is 22.0, and 1/ε∞ − 1/ε₀, as a mean over directions, is 0.0456. The longitudinal polar modes that screen most lie between 21 and 52 meV.", "Electrons, at a point near k = (0.34, 0, 0.47): the conductivity mass is 0.54, and α uses ⟨√m⟩² = 0.68, over 2 bands. Summed over the polar modes, α is 0.72, and with a mean phonon of 35 meV the length √(ħ/2mω) is 12.6 Å. The polaron is bound by 25.8 meV, and its mass is 0.65. With the band's anisotropy, the coupling is taken to add to the polaron's mass as α = 1.08 would in a round band. By direction and band, the masses run from about 0.24 to 2.8 or more, so one mass stands for them only roughly.", "Holes, at Γ: the conductivity mass is 0.26, and α uses ⟨√m⟩² = 0.33. Summed over the polar modes, α is 0.55, and with a mean phonon of 33 meV the length √(ħ/2mω) is 18.7 Å. The polaron is bound by 18.3 meV, and its mass is 0.29. With the band's anisotropy, the coupling is taken to add to the polaron's mass as α = 0.71 would in a round band. By direction and band, the masses run from about 0.11 to 0.86 or more, so one mass stands for them only roughly.", "With so narrow a calculated gap, ε∞ and a light band's mass can be far off, and the polarons' values with them.", "The remaining notes are on the crystal's structure and ground state.", "In r²SCAN, a gap as narrow as this crystal's is often half the real one, or less."]}, "run_times": {"this_property": ["r²SCAN DFPT Γ-point phonons, permittivity and Born charges with their ground state (20 atoms, 120 k-points, 1,568-point k-mesh for the field's response in a reduced basis): 3.5 min on 16 vCPUs (AMD EPYC).", "r²SCAN single point with band energies, 2 runs (20 atoms, 120 k-points): 3 s (bands at 56 k-points) and 5 s (bands at 197 k-points) on 16 vCPUs (AMD EPYC).", "r²SCAN single point with band energies (20 atoms, 120 k-points, bands at 1 k-point): 10 s on 4 vCPUs (AMD EPYC).", "Together these used 59 vCPU-minutes."]}}